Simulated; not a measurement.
{"series": "on several surfaces: first MgCp₂ binds at X–H and loses Cp as CpH; and in this step H₂O replaces the grafted group's Cp with OH, releasing CpH", "what_changes": "the surface", "about": "These values are gathered from the members' own records, and the series may have further members that aren't given here. A pair of members is compared in the methods that have both. The methods disagree on it if two put it in opposite orders, each by more than any stated margin, and it's otherwise too close to tell if one is within that margin. Signs are counted likewise. A percentage is null where the mean size is within the margin. Agreement between methods doesn't show that they're right.", "quantities": [{"quantity": "the adsorption energy, in eV", "methods_and_checks": ["Plane-wave PAW DFT on slabs in VASP 6.6.1, with no zero-point terms. A learned potential proposed the structures, r²SCAN+rVV10 converged them, and any other method is a single point on those. This sort of step missed our check against measurements. Against 4 measured apparent activation energies, of silanes with silica's OH and of water with Al–CH₃, with zero-point terms added, r²SCAN+rVV10 was off by 0.27 eV on average (31% of their mean size), and too low in 2. On the same structures the error was 0.26 eV (30%) in HSE06-D3(BJ), 0.28 eV (33%) in rev-vdW-DF2, 0.48 eV (56%) in RPBE. Of 5 differences over 0.3 eV between those cases, r²SCAN+rVV10 had the right sign in 3, and was off by 0.45 eV (55%) on average. One reference was measured in supercritical CO₂, and one is our slope through two measured rates. No barrier of a metal precursor, or on a nitride, was checked. As a rough test of energies, one molecule's ligand exchanges in r²SCAN+rVV10 released this share of a whole cycle's measured heat, which includes the film's condensation: 72% for Al₂O₃. These checks, and any counts of repeated searches, are from calculations in our DFT code, another code. On our DFT code's structures for 81 cases, VASP's barriers and energies differed from that code's by a mean 0.016 eV in r²SCAN+rVV10 (1.4% of their mean size), by 0.009 eV or less in HSE06-D3(BJ) and RPBE (under 1%), and by 0.031 eV in rev-vdW-DF2 (3%). In the 38 quickest of 64 cases that were repeated whole, r²SCAN+rVV10's values differed by a median 0.013 eV (1%). But three of those searches ended with another path or site, and had values up to fourfold, or 1.5 eV, apart. RPBE has no dispersion term, so can put a state that dispersion binds, as it does a large adsorbed molecule, far too high. The methods' agreement is therefore also counted without it."], "members": [{"member": "hydroxylated monoclinic HfO₂(-111), with 2.3 terminal OH and 2.3 bridging OH per nm²", "note": "Its own record lists a doubt. Its path starts with one bond already parted, for which no saddle was located.", "r²SCAN+rVV10": -1.45, "HSE06-D3(BJ)": -1.33, "rev-vdW-DF2": -1.28, "RPBE": -0.72}, {"member": "hydroxylated α-Al₂O₃(0001), with 15.3 bridging OH per nm²", "r²SCAN+rVV10": -0.69, "HSE06-D3(BJ)": -0.65, "rev-vdW-DF2": -0.65, "RPBE": -0.27}], "agreement": {"margin": 0.03, "all methods but RPBE": {"on_each_member's_sign": {"agree": 2, "disagree": 0}, "on_each_pair's_order": {"agree": 1, "disagree": 0}}, "all methods": {"on_each_member's_sign": {"agree": 2, "disagree": 0}, "on_each_pair's_order": {"agree": 1, "disagree": 0}}, "HSE06-D3(BJ) against r²SCAN+rVV10": {"on_each_member's_sign": {"agree": 2, "disagree": 0}, "on_each_pair's_order": {"agree": 1, "disagree": 0}, "mean_difference": 0.08, "mean_absolute_difference_as_percent_of_the_mean_size": 7.5, "mean_absolute_difference_in_changes_between_members_as_percent_of_their_mean_size": 10.5}, "rev-vdW-DF2 against r²SCAN+rVV10": {"on_each_member's_sign": {"agree": 2, "disagree": 0}, "on_each_pair's_order": {"agree": 1, "disagree": 0}, "mean_difference": 0.105, "mean_absolute_difference_as_percent_of_the_mean_size": 9.8, "mean_absolute_difference_in_changes_between_members_as_percent_of_their_mean_size": 17.1}, "RPBE against r²SCAN+rVV10": {"on_each_member's_sign": {"agree": 2, "disagree": 0}, "on_each_pair's_order": {"agree": 1, "disagree": 0}, "mean_difference": 0.575, "mean_absolute_difference_as_percent_of_the_mean_size": 53.7, "mean_absolute_difference_in_changes_between_members_as_percent_of_their_mean_size": 40.8}}}, {"quantity": "the reaction energy, in eV", "methods_and_checks": ["Plane-wave PAW DFT on slabs in VASP 6.6.1, with no zero-point terms. A learned potential proposed the structures, r²SCAN+rVV10 converged them, and any other method is a single point on those. This sort of step missed our check against measurements. Against 4 measured apparent activation energies, of silanes with silica's OH and of water with Al–CH₃, with zero-point terms added, r²SCAN+rVV10 was off by 0.27 eV on average (31% of their mean size), and too low in 2. On the same structures the error was 0.26 eV (30%) in HSE06-D3(BJ), 0.28 eV (33%) in rev-vdW-DF2, 0.48 eV (56%) in RPBE. Of 5 differences over 0.3 eV between those cases, r²SCAN+rVV10 had the right sign in 3, and was off by 0.45 eV (55%) on average. One reference was measured in supercritical CO₂, and one is our slope through two measured rates. No barrier of a metal precursor, or on a nitride, was checked. As a rough test of energies, one molecule's ligand exchanges in r²SCAN+rVV10 released this share of a whole cycle's measured heat, which includes the film's condensation: 72% for Al₂O₃. These checks, and any counts of repeated searches, are from calculations in our DFT code, another code. On our DFT code's structures for 81 cases, VASP's barriers and energies differed from that code's by a mean 0.016 eV in r²SCAN+rVV10 (1.4% of their mean size), by 0.009 eV or less in HSE06-D3(BJ) and RPBE (under 1%), and by 0.031 eV in rev-vdW-DF2 (3%). In the 38 quickest of 64 cases that were repeated whole, r²SCAN+rVV10's values differed by a median 0.013 eV (1%). But three of those searches ended with another path or site, and had values up to fourfold, or 1.5 eV, apart. RPBE has no dispersion term, so can put a state that dispersion binds, as it does a large adsorbed molecule, far too high. The methods' agreement is therefore also counted without it."], "members": [{"member": "hydroxylated monoclinic HfO₂(-111), with 2.3 terminal OH and 2.3 bridging OH per nm²", "note": "Its own record lists a doubt.", "r²SCAN+rVV10": -0.35, "HSE06-D3(BJ)": -0.23, "rev-vdW-DF2": -0.4, "RPBE": -0.69}, {"member": "hydroxylated α-Al₂O₃(0001), with 15.3 bridging OH per nm²", "r²SCAN+rVV10": 0.3, "HSE06-D3(BJ)": 0.36, "rev-vdW-DF2": 0.18, "RPBE": -0.16}], "agreement": {"margin": 0.03, "all methods but RPBE": {"on_each_member's_sign": {"agree": 2, "disagree": 0}, "on_each_pair's_order": {"agree": 1, "disagree": 0}}, "all methods": {"on_each_member's_sign": {"agree": 1, "disagree": 1}, "on_each_pair's_order": {"agree": 1, "disagree": 0}}, "HSE06-D3(BJ) against r²SCAN+rVV10": {"on_each_member's_sign": {"agree": 2, "disagree": 0}, "on_each_pair's_order": {"agree": 1, "disagree": 0}, "mean_difference": 0.09, "mean_absolute_difference_as_percent_of_the_mean_size": 27.7, "mean_absolute_difference_in_changes_between_members_as_percent_of_their_mean_size": 9.2}, "rev-vdW-DF2 against r²SCAN+rVV10": {"on_each_member's_sign": {"agree": 2, "disagree": 0}, "on_each_pair's_order": {"agree": 1, "disagree": 0}, "mean_difference": -0.085, "mean_absolute_difference_as_percent_of_the_mean_size": 26.2, "mean_absolute_difference_in_changes_between_members_as_percent_of_their_mean_size": 10.8}, "RPBE against r²SCAN+rVV10": {"on_each_member's_sign": {"agree": 1, "disagree": 1}, "on_each_pair's_order": {"agree": 1, "disagree": 0}, "mean_difference": -0.4, "mean_absolute_difference_as_percent_of_the_mean_size": 123.1, "mean_absolute_difference_in_changes_between_members_as_percent_of_their_mean_size": 18.5}}}]}